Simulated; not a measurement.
{"formula": "Ac3Zn2CoO9", "space_group": "P-3m1", "property": "band gap", "method": {"name": "HSE06, without phonons or spin–orbit coupling", "program": "dft", "known_error": "In our tests HSE06 and r²SCAN disagreed on which magnets are half-metals, as on Co₂MnSi and Co₂FeSi, and we have no test of one spin's gap against measurement."}, "notes": ["HSE06 exaggerates a metal's splitting of the spins, and can make a half-metal of one that really has no such gap, or no moments.", "The calculation keeps the crystal's symmetry, so it could miss a gap that needs orbitals or charges to order, or atoms to pair.", "The remaining notes are on the crystal's structure and ground state.", "r²SCAN+U can choose the wrong magnetic order, or give one to a crystal that really has none."], "caution": "Some of these results are doubtful; see the notes after them.", "values": {"band_gap_eV": 0.0, "gap_of_one_spin_eV": 2.84, "sizes_of_the_largest_moments_within_atomic_spheres_μB": {"Co": 1.11, "O": 0.26}}, "structure": {"cell": {"a": 5.563, "c": 6.844}, "sites": [["Zn", "2d", "1/3", "2/3", 0.33], ["Co", "1a", 0, 0, 0], ["Ac", "1b", 0, 0, 0.5], ["Ac", "2d", "1/3", "2/3", 0.8328], ["O", "3f", 0.5, 0, 0.5], ["O", "6i", 0.1602, 0.8398, 0.1588]], "relaxed_in": "r²SCAN+U (U = 2.3 eV on Co)", "starting_structure": "a calculated one from the Alexandria database"}, "ground_state": {"method": "r²SCAN+U", "program": "dft", "energy_above_hull_meV_per_atom": 31, "band_gap_eV": 0.0, "band_gap_with_spin_orbit_eV": 0.0, "magnetic_order": "ferrimagnetic", "kind_of_order_is_decided_in_this_method": false}, "notes_on_the_results": {"notes": ["The valence and conduction bands overlap, by at least 0.52 eV.", "It is a half-metal in HSE06: the spin of the negative moments has a gap of 2.84 eV, with the Fermi level about 0.8 eV above the gap's lower edge.", "HSE06's state is the lower of two that were found with the d or f orbitals filled differently, by 1 meV per atom.", "In r²SCAN+U it is a half-metal too.", "The remaining notes are on the crystal's structure and ground state.", "The magnetic order is undecided, since the lowest states are too close to rank with confidence.", "The crystal comes out as a metal with its U, which suits insulators: a U favours moments, and an order of charges or orbitals that would open a gap can be missed."]}, "run_times": {"this_property": ["HSE06 single point with band energies, 2 runs (15 atoms, 100 k-points, bands at 6 k-points, spin-polarised): 1.8 min each on 32 vCPUs (Intel Xeon).", "PBEsol+U single point, 6 runs (15 atoms, 18 k-points, spin-polarised): 11 to 32 s each on 4 vCPUs (Intel Xeon), summing to 2.2 min.", "PBEsol+U search for the lowest filling of the orbitals (15 atoms, 18 k-points, spin-polarised, light settings): 4.3 min on 4 vCPUs (Intel Xeon).", "Together these used 2.3 vCPU-hours."]}}